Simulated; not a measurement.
{"formula": "SrYCu2O5", "space_group": "P4/mmm", "property": "band gap and magnetic moments under pressure", "method": {"name": "r²SCAN, from cells of slightly less and more volume with the shape and atoms relaxed, at 0 K", "program": "dft", "known_error": "In our tests of r²SCAN on nine mostly stiff crystals without moments, the gap's dE/d ln V was on average 1.0 eV from the measured one and its dE/dP 7 meV per GPa, though a soft crystal's error per GPa can be many times that, and those tests say nothing of a magnet's slopes."}, "notes": ["The remaining notes are on the crystal's structure and ground state.", "r²SCAN can choose the wrong magnetic order, or give one to a crystal that really has none."], "caution": "Some of these results are doubtful; see the notes after them.", "values": {"gap_slope_with_pressure_meV_per_GPa": -5.4, "gap_slope_with_log_volume_eV": 0.76, "least_direct_gap_slope_with_log_volume_eV": -0.67, "log_moment_slope_with_log_volume": 0.72, "hydrostatic_bulk_modulus_GPa": 141}, "structure": {"cell": {"a": 3.814, "c": 7.358}, "sites": [["Sr", "1a", 0, 0, 0], ["Y", "1b", 0, 0, 0.5], ["Cu", "2h", 0.5, 0.5, 0.2673], ["O", "1c", 0.5, 0.5, 0], ["O", "4i", 0, 0.5, 0.3064]], "relaxed_in": "r²SCAN", "starting_structure": "a calculated one from the Alexandria database"}, "ground_state": {"method": "r²SCAN", "program": "dft", "energy_above_hull_meV_per_atom": 43, "band_gap_eV": 0.07, "magnetic_order": "antiferromagnetic"}, "notes_on_the_results": {"notes": ["With 1% less and more volume (steps of 0.01 in ln V), and the shape and atoms relaxed, in the same magnetic order, the pressure changes by +1.43 and −1.38 GPa, which is a bulk modulus of 141 GPa. Each 1% of volume changes a by 0.23% and c by 0.54%.", "The r²SCAN gap changes by −8 meV when squeezed and by +7 meV when stretched, so dE/d ln V is 0.76 eV and dE/dP is −5.4 meV per GPa.", "The least direct gap changes by +6 meV when squeezed and by −7 meV when stretched, so its dE/d ln V is −0.67 eV and its dE/dP is 4.8 meV per GPa.", "The integral of the spin density's size, which is 0.23 μB per atom, changes by −0.74% when squeezed and by +0.71% when stretched, so d ln m/d ln V is 0.72.", "A slope of under 1 eV in the volume is within the method's error, so even its sign is unsure.", "The remaining notes are on the crystal's structure and ground state.", "The Cu ions lie on a symmetry axis and, by a rough count from the net moment, may have their d level partly filled, and no run started from a Jahn–Teller distortion that alternates from ion to ion. So r²SCAN could have missed a gap that needs such a distortion, or an order of the orbitals or charges.", "Without a U, the gap in r²SCAN of a compound with moments on an open d shell can be several times too narrow."]}, "run_times": {"this_property": ["r²SCAN relaxation in a fixed cell, 5 runs (18 atoms, 400 k-points, spin-polarised): from 28 s (1 step) to 54 s (4 steps) on 16 vCPUs (Intel Xeon), summing to 3.4 min.", "r²SCAN single point with band energies, 3 runs (18 atoms, 400 k-points, bands at 113 k-points, spin-polarised): 32 to 76 s each on 16 vCPUs (Intel Xeon), summing to 2.4 min.", "Together these used 92 vCPU-minutes."]}}